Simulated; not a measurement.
{"title": "A matched pair for the selective deposition of Ru: Ru(EtCp)₂, with BuSH as the inhibitor, on Ru(0001) and on nitrided HfO₂", "precursor": "Ru(EtCp)₂ [bis(ethylcyclopentadienyl)ruthenium]", "inhibitor": "BuSH [butanethiol]", "co-reactant": "H₂ [hydrogen]", "series": ["Selective deposition: Ru(EtCp)₂ [bis(ethylcyclopentadienyl)ruthenium], after BuSH [butanethiol], on two surfaces. The first is bare Ru(0001), and the second is each member in turn"], "method": "Plane-wave PAW DFT, on periodic slabs. Learned potentials quenched any glass and proposed the poses and paths, and r²SCAN+rVV10 refined the lowest, so it gives the structures, bond lengths and charges. The other functionals' energies are single points on those structures, with hybrids only where the slab has a gap. A lower pose or path may exist, and only a few sorts of first reaction were searched. On a layer those were up to three sorts at what is left of the surface, and one attack on the inhibitor.", "known_errors": "Such calculations failed our test of whether they predict a measured selectivity. A kinetic rule, which we fixed beforehand, turned their energies into a call of growth on one surface, on the other, or with no selectivity. It was right for 22 of 50 published cases (44%), where always saying “no selectivity” is right for 25. Of the 25 selective cases it got 6 and had 3 backwards, and it called 9 of the other 25 selective. Where all the functionals agreed it was right for 19 of 38. On 24 further cases it got 11, as does that same guess. This tests the slabs, the energies and that rule together, and says nothing of any one energy's accuracy. The simpler comparisons of rates that are given here weren't tested themselves, and neither they nor the methods' agreement should be read as a forecast of whether or where a film grows. Each surface is one small, ideal patch, which is taken to stay as it is. A rate is that of the most reactive site that was found, however scarce, so a face with few such sites can seem as reactive as one with many. Steps, grain boundaries, dirt, later reactions, the precursor's decomposition in the gas and the growth of nuclei are left out, so a ratio of first steps' rates isn't a film's selectivity. This method's transition states missed our check against measurements: r²SCAN+rVV10 put 18 of 19, mostly of small molecules on silicon and metals, lower against the gas than experiments do, and was off by 0.38 eV on average (76% of their mean size, or 3.7 decades in a rate at 250 °C), and rev-vdW-DF2 by 0.30 eV (59%). A second check judged r²SCAN+rVV10's mean errors by pass marks that we fixed beforehand. Its measurements are mostly of small molecules, and its desorptions mostly of weakly bound ones, near 200 K. The 55 free-energy barriers to desorption from metals were 22% off, mostly too high, which passes, but is no better than guessing one value for all (rev-vdW-DF2 was 30% off, mostly too low, and misses). Without Au and Ag r²SCAN+rVV10's error is 32%, which would miss. The 31 on bare oxides and graphite were 18% off, which passes (rev-vdW-DF2 was 29% off, and misses). The 20 prefactors of desorption were 1.5 decades off, mostly too high, which only just passes, but is no better than guessing one value for all. The 16 free-energy barriers to a first reaction on metals were 26% off, mostly too low, which misses (rev-vdW-DF2 was 26% off, mostly too low, and misses). The 14 free-energy barriers to a layer's decomposition on metals were 51% off, mostly too high, which misses, and is no better than guessing one value for all (rev-vdW-DF2 was 50% off, and misses). The worst was four times too high, in a perfect layer that left its fragments no free site, and 3 more layers gave no value. The 10 chances that a precursor reacts at a collision were 4.2 decades off, too high in 8, which misses, and is no better than guessing one value for all (rev-vdW-DF2 was 4.0 decades off, too high in 8, and misses). About half of those references are our estimates from the dose that saturates a face, whereas the calculation is for its best site. The 12 chances that H₂ or CH₄ reacts at a collision with a metal were 1.6 decades off, too high in 12, which passes (rev-vdW-DF2 was 1.0 decades off, too high in 10, and passes). The 43 full layers' densities were 27% off, which misses. On metals the outcome was right for 42 of 43 molecules that react on heating, and 18 of 27 that leave whole, which misses. Another 5 of its slowest cases hadn't ended. No rate was checked for a precursor of Mo, Ru or Hf, on a native oxide, or for any precursor on a layer. The nitrided HfO₂ slab isn't in its lowest form. The values here count from the slab as it was prepared, unless they say otherwise. We didn't test whether a state has taken a lower form.", "definitions": "Energies are electronic ones, in eV, with no zero-point term. A binding energy, a top and a reaction energy count from the surface and the molecule apart, and are negative where they lie lower. A reaction's top is its highest saddle, or what stands in for one, and its products may lie higher still. Its barrier is that top above the whole molecule's bound state, as it's given. No barrier was searched between that state and the gas or a path's start, so the desorption barrier is taken as the binding's size. A reaction's values are those of the site where its path was followed, and its product may lie lower at another. A table of the fastest reaction's rates takes each method's own fastest at each temperature. But on a layer each reaction's way in from the gas was followed too, and gives the top where it's the harder step. A layer's loss counts from the intact layer, with any co-reactant apart. It's that of one of the better-held molecules, so a weaker one may go sooner, and the last ones later. A method that has no value for it is given r²SCAN+rVV10's in the fates. Those and the uptakes are a freshly dosed layer's, before any co-reactant. A star marks what is bound to the surface, and ·H a molecule or ligand that has taken up a hydrogen.", "rates": {"about": "Rates are by transition-state theory, from each named method's energies on r²SCAN+rVV10's structures, with a value for each temperature. The spread is the range of the methods' logarithms. rev-vdW-DF2 and optB88-vdW are close kin, so their agreement shows little. Gases are ideal, with their translation, rigid rotation, symmetry number and spin. Calculated vibrations are r²SCAN+rVV10's harmonic ones, of the whole molecule and of the surface's light atoms that it engages. A small imaginary one counts as real, and any under 50 cm⁻¹ is raised to that. Estimated vibrations come from a rule of ours, which turns a gas's rigid motions into soft vibrations and is fitted to calculated ones, so their prefactors are only typical ones. On 919 calculated states, most of them outside that fit, it misses the free energy's thermal part by 12% on average (about 13-fold in a rate at 280 °C), and by far more with bulky ligands, so it's shifted to match a like calculated state where there is one. For a bulky precursor that is bonded or reacting on an insulator's layer, that shift instead comes from fits of ours to how tightly its structure is held, made on about 4,000 calculated states. With each face left out in turn, they miss those states' thermal part by 5% on average (about threefold in a rate at 250 °C). They're less sure in the most crowded states, and at a top that is no saddle. On a conductor's layer the same fits are used, and are less sure, since they were made on insulators. They're corrected there by half of their mean miss on the clean face, for that precursor or else for others. Every site is taken to cover 0.2 nm², to match the calculated one, to ignore its neighbours and to trap each molecule that strikes it while it's empty. Desorption follows from that by detailed balance. “At once” marks a constant over kT/h, about 10¹³ s⁻¹, where this theory fails and no spread is given. A reaction's rate is how fast an unreacted site is converted for good, if that were its only reaction. A product can fall back until its by-product leaves, or until a further step uses it up, which is assumed to take a second. Only the time that a site spends unreacted is counted, so a rate can exceed that step's. A layer's group that leaves as a molecule counts as lost only once it's in the gas. An H atom that splits off an arriving molecule on a metal is assumed not to return. The rate includes the wait for a molecule, so it can't exceed the collisions, and methods that all reach that limit may still differ on the barrier. Tunnelling, other conformers and a weakly bound molecule's free gliding are left out, so the spread isn't the whole error. These are single steps on an ideal face, and not rates of growth.", "celsius": [150, 250, 350], "pressures_Pa": {"precursor": 10, "inhibitor": 100, "co-reactant": 100}}, "surfaces": {"Ru(0001)": {"is": "bare Ru(0001)", "work_function_eV": {"r²SCAN+rVV10": 5.15}}, "nitrided HfO₂": {"is": "aminated monoclinic HfO₂(001), with 3.8 bridging NH₂ and 3.8 bridging OH per nm²", "slab's_band_edges_from_the_vacuum_eV": {"r²SCAN+rVV10": {"highest_filled": -6.02, "lowest_empty": -1.75}, "HSE06-D3(BJ)": {"highest_filled": -6.7, "lowest_empty": -1.33}}}}, "precursor_on_the_clean_surfaces": {"Ru(0001)": {"cell": "1.01 nm², 64 atoms before the gas, 3×3 k-points and 510 eV", "doubts": ["Some of these results are doubtful; see the notes after them."], "whole_molecule": {"held_by": "3 bonds between its Ru and the face's Ru and 5 bonds between its C and the face's Ru", "shortest_distances_Å": {"its Ru to the face's Ru": 2.56, "its C to the face's Ru": 2.14}, "its_most_stretched_bond": "Ru–C, by 114%", "bader_charge_of_the_bound_molecule_e": -0.38, "binding_energy_eV": {"r²SCAN+rVV10": -3.15, "rev-vdW-DF2": -2.7, "optB88-vdW": -2.62, "spread": "0.53 eV (17%)"}, "vibrations": "calculated", "desorption": {"log10_prefactor_per_second_at_250_C": 18.1, "log10_rate_constant_per_second": {"r²SCAN+rVV10": [-20.3, -13.0, -8.0], "rev-vdW-DF2": [-15.0, -8.6, -4.3], "optB88-vdW": [-14.0, -7.9, -3.7], "spread": [6.3, 5.1, 4.3]}}}, "fastest_reaction_by_r²SCAN+rVV10_at_250_C": {"equation": "Ru(EtCp)₂ → C₁₄H₁₇Ru* + H*, by C–H scission", "doubts": ["Its top is the highest structure on the lowest way through all that DFT's search calculated, and may be no true saddle.", "Some of these results are doubtful; see the notes after them."], "sort": "scission of one of its C–H bonds", "lengths_at_its_top_Å": {"C–H, parting": 1.44}, "bader_charge_of_the_gas's_atoms_at_its_end_e": -0.59, "reaction_energy_eV": {"r²SCAN+rVV10": -3.94, "rev-vdW-DF2": -3.44, "optB88-vdW": -3.31, "spread": "0.63 eV (16%)"}, "vibrations": "calculated", "log10_prefactor_per_second_at_250_C": 13.0, "notes_on_the_results": {"doubts": ["An approximate top stands in for its transition state, so its rate is rough.", "On its path the molecule comes near its periodic image, so the values include that contact."]}}, "other_reactions": [{"equation": "Ru(EtCp)₂ → Ru(EtCp)* + EtCp*", "no_result": "DFT followed it, but its top, its product or its rate was unsound, so its values are left out. As calculated it wasn't clearly faster than those that are given, though it might be."}], "notes_on_the_results": {"doubts": ["The bound molecule comes within 2.3 Å of its periodic image, so its energy includes that contact.", "The bound molecule has a bond far longer than in the gas (Ru–C, by 114%), so it's only loosely called whole. Its binding, and the barriers that count from it, are those of a molecule that has already opened or partly come apart."]}}, "nitrided HfO₂": {"cell": "1.06 nm², 128 atoms before the gas, 1×1 k-points and 540 eV", "doubts": ["Some of these results are doubtful; see the notes after them."], "whole_molecule": {"held_by": "no bond or hydrogen bond, going by distances", "shortest_distances_Å": {"its H to the face's O": 2.24}, "bader_charge_of_the_bound_molecule_e": 0.0, "binding_energy_eV": {"r²SCAN+rVV10": -0.99, "rev-vdW-DF2": -0.81, "optB88-vdW": -1.12, "HSE06-D3(BJ)": -1.2, "ωB97M-V": -1.11, "spread": "0.39 eV (39%)"}, "vibrations": "calculated", "desorption": {"log10_prefactor_per_second_at_250_C": 17.9, "log10_rate_constant_per_second": {"r²SCAN+rVV10": [7.3, 9.4, 10.7], "rev-vdW-DF2": [9.4, 11.1, 12.1], "optB88-vdW": [5.8, 8.1, 9.7], "HSE06-D3(BJ)": [4.8, 7.4, 9.0], "ωB97M-V": [5.9, 8.2, 9.8], "spread": [4.6, 3.7, 3.1]}}}, "fastest_reaction_by_r²SCAN+rVV10_at_250_C": {"equation": "O–H* + Ru(EtCp)₂ → O–Ru(EtCp)* + EtCpH", "doubts": ["Some of these results are doubtful; see the notes after them."], "sort": "exchange of its EtCp with the face's O–H", "lengths_at_its_top_Å": {"O–H, parting": 1.18, "H–C, forming": 1.47, "Ru–O, forming": 2.22}, "reaction_energy_with_the_by_product_in_the_gas_eV": {"r²SCAN+rVV10": 1.53, "rev-vdW-DF2": 1.51, "optB88-vdW": 1.25, "HSE06-D3(BJ)": 1.44, "ωB97M-V": 1.56, "spread": "0.31 eV (20%)"}, "desorption_barrier_of_the_by_product_eV": {"r²SCAN+rVV10": 0.97, "rev-vdW-DF2": 0.8, "optB88-vdW": 0.99, "HSE06-D3(BJ)": 0.83, "ωB97M-V": 0.89, "spread": "0.19 eV (20%)"}, "vibrations": "calculated", "log10_prefactor_per_second_at_250_C": 13.2, "notes_on_the_results": {"doubts": ["A stretch of its way has no located saddle, and a higher one may lie there.", "On its path the molecule comes near its periodic image, so the values include that contact."]}}, "other_reactions": [{"equation": "N–H* + Ru(EtCp)₂ → N–Ru(EtCp)* + EtCpH", "r²SCAN+rVV10": {"reaction_energy_with_the_by_product_in_the_gas_eV": 1.72}}, {"equation": "Ru(EtCp)₂ → Ru(EtCp)* + EtCp*", "doubts": ["Some of these results are doubtful; see the notes after them."], "r²SCAN+rVV10": {"reaction_energy_eV": 1.92}, "notes_on_the_results": {"doubts": ["At 250 °C its product mostly falls back.", "On its path the molecule comes near its periodic image, so the values include that contact.", "A path with a saddle 1.37 eV lower was passed over, for its poorer product or its other stages.", "Its reaction energy is that of a lower form of the product, to which no way was calculated."]}}], "notes_on_the_results": {"doubts": ["The bound molecule comes within 2.9 Å of its periodic image, so its energy includes that contact."]}}}, "inhibitor_on_the_clean_surfaces": {"Ru(0001)": {"cell": "1.01 nm², 64 atoms before the gas, 3×3 k-points and 510 eV", "whole_molecule": {"held_by": "2 bonds between its S and the face's Ru", "shortest_distances_Å": {"its S to the face's Ru": 2.3}, "bader_charge_of_the_bound_molecule_e": -0.01, "binding_energy_eV": {"r²SCAN+rVV10": -2.08, "rev-vdW-DF2": -1.77, "optB88-vdW": -1.71, "spread": "0.37 eV (18%)"}, "vibrations": "calculated", "desorption": {"log10_prefactor_per_second_at_250_C": 18.3, "log10_rate_constant_per_second": {"r²SCAN+rVV10": [-5.8, -1.2, 1.9], "rev-vdW-DF2": [-2.1, 1.8, 4.5], "optB88-vdW": [-1.4, 2.4, 4.9], "spread": [4.4, 3.6, 3.0]}}}, "fastest_reaction_by_r²SCAN+rVV10_at_250_C": {"equation": "BuSH → SBu* + H*, by S–H scission", "sort": "scission of its S–H bond", "lengths_at_its_top_Å": {"S–H, parting": 1.4}, "bader_charge_of_the_gas's_atoms_at_its_end_e": -0.54, "reaction_energy_eV": {"r²SCAN+rVV10": -3.55, "rev-vdW-DF2": -3.14, "optB88-vdW": -3.02, "spread": "0.53 eV (15%)"}, "vibrations": "calculated", "log10_prefactor_per_second_at_250_C": 12.3}, "other_reactions": [{"equation": "BuSH → C₄H₉S* + H*, by C–H scission", "doubts": ["Some of these results are doubtful; see the notes after them."], "r²SCAN+rVV10": {"reaction_energy_eV": -2.51}, "notes_on_the_results": {"doubts": ["Its reaction energy is that of a lower form of the product, to which no way was calculated."]}}]}, "nitrided HfO₂": {"cell": "1.06 nm², 128 atoms before the gas, 1×1 k-points and 540 eV", "whole_molecule": {"held_by": "1 bond between its S and the face's Hf and 1 hydrogen bond between its S and the face's H", "shortest_distances_Å": {"its S to the face's Hf": 2.99, "its S to the face's H": 2.44}, "bader_charge_of_the_bound_molecule_e": 0.04, "binding_energy_eV": {"r²SCAN+rVV10": -0.86, "rev-vdW-DF2": -0.69, "optB88-vdW": -0.87, "HSE06-D3(BJ)": -0.96, "ωB97M-V": -0.91, "spread": "0.27 eV (31%)"}, "vibrations": "calculated", "desorption": {"log10_prefactor_per_second_at_250_C": 17.7, "log10_rate_constant_per_second": {"r²SCAN+rVV10": [8.9, 10.6, 11.7], "rev-vdW-DF2": [10.8, 12.2, 13.0], "optB88-vdW": [8.7, 10.4, 11.6], "HSE06-D3(BJ)": [7.7, 9.6, 10.9], "ωB97M-V": [8.3, 10.1, 11.3], "spread": [3.1, 2.6, 2.1]}}}, "fastest_reaction_by_r²SCAN+rVV10_at_250_C": {"equation": "NH₂* + BuSH → SBu* + NH₃", "sort": "condensation of its S–H with the face's N–H group", "lengths_at_its_top_Å": {"S–H, parting": 1.6, "H–N, forming": 1.38, "Hf–S, forming": 2.83}, "reaction_energy_with_the_by_product_in_the_gas_eV": {"r²SCAN+rVV10": -0.08, "rev-vdW-DF2": -0.01, "optB88-vdW": -0.13, "HSE06-D3(BJ)": -0.25, "ωB97M-V": -0.08, "spread": "0.24 eV"}, "the_same_with_the_product_settled_to_a_lower_form_which_the_rates_do_not_use_eV": {"r²SCAN+rVV10": -0.25, "rev-vdW-DF2": -0.19, "optB88-vdW": -0.29, "HSE06-D3(BJ)": -0.42, "ωB97M-V": -0.25, "spread": "0.23 eV (92%)"}, "desorption_barrier_of_the_by_product_eV": {"r²SCAN+rVV10": 0.56, "rev-vdW-DF2": 0.47, "optB88-vdW": 0.5, "HSE06-D3(BJ)": 0.52, "ωB97M-V": 0.54, "spread": "0.09 eV (16%)"}, "vibrations": "calculated", "log10_prefactor_per_second_at_250_C": 12.5}, "other_reactions": [{"equation": "BuSH → SBu* + H*, by S–H scission", "doubts": ["Some of these results are doubtful; see the notes after them."], "r²SCAN+rVV10": {"reaction_energy_eV": -0.81}, "notes_on_the_results": {"doubts": ["At 250 °C its product mostly falls back.", "Its reaction energy is that of a lower form of the product, to which no way was calculated."]}}]}}, "inhibitor_layers": {"Ru(0001)": {"form": "a layer of C₄H₉S from BuSH, held by S–Ru bonds (BuSH → C₄H₉S* + ½ H₂)", "molecules_in_the_cell": 9, "molecules_per_nm2": 5.7, "height_Å": 7.7, "bonds_to_the_face": {"S–Ru": {"mean_Å": 2.37}}, "share_of_the_face_hidden_from_above": 0.99, "widest_opening_from_above_Å": 0.2, "widest_opening_with_one_missing_Å": 2.3, "energy_of_adding_the_first_eV": {"r²SCAN+rVV10": -2.93, "rev-vdW-DF2": -2.64, "optB88-vdW": -2.6, "spread": "0.33 eV (11%)"}, "loss_by_heat": {"equation": "C₄H₉S* → C₄H₉* + S*", "doubts": ["Some of these results are doubtful; see the notes after them."], "reaction_energy_eV": {"r²SCAN+rVV10": 0.16, "rev-vdW-DF2": 0.11, "optB88-vdW": 0.09, "spread": "0.07 eV (44%)"}, "vibrations": "calculated and estimated", "log10_rate_of_crossing_its_top_per_molecule_per_second": {"r²SCAN+rVV10": [4.7, 6.3, 7.4], "rev-vdW-DF2": [5.4, 6.8, 7.8], "optB88-vdW": [5.0, 6.5, 7.6], "spread": [0.7, 0.5, 0.4]}, "notes_on_the_results": {"doubts": ["By r²SCAN+rVV10 at 250 °C its product mostly falls back, so its rate of crossing is an upper limit on its decomposing by this path.", "In C₄H₉S* → C₄H₉* + S* nothing was followed to the gas. Its products were reached by no joined path, and may still lie far above their lowest places. So the molecule may decompose nearly as fast as it crosses that top.", "Its reaction energy is that of a lower form of the product, to which no way was calculated.", "The layer is crowded, in that its weakest molecule gains 1.0 eV less than a lone one in r²SCAN+rVV10. Any one molecule's loss can relieve that, so a fast loss may only thin the layer.", "Some states of C₄H₉S* → C₄H₈ + SH* were found at another of the layer's molecules than its first path, so the atoms that are listed for those may be a bystander's."]}}, "loss_by_H₂": {"equation": "C₄H₉S* + H₂ → BuSH + H*", "doubts": ["Some of these results are doubtful; see the notes after them."], "note": "In r²SCAN+rVV10 its top is crossed far faster than this, and the rate is set by the escape of what leaves.", "reaction_energy_with_the_by_product_adsorbed_eV": {"r²SCAN+rVV10": 0.46, "rev-vdW-DF2": 0.58, "optB88-vdW": 0.65, "spread": "0.19 eV (41%)"}, "reaction_energy_with_the_by_product_in_the_gas_eV": {"r²SCAN+rVV10": 1.57, "rev-vdW-DF2": 1.49, "optB88-vdW": 1.74, "spread": "0.25 eV (16%)"}, "vibrations": "calculated", "log10_rate_per_molecule_per_second": {"r²SCAN+rVV10": [-9.5, -5.2, -2.9], "rev-vdW-DF2": [-7.8, -4.5, -2.4], "optB88-vdW": [-10.8, -6.9, -4.3], "spread": [3.0, 2.4, 1.9]}, "notes_on_the_results": {"doubts": ["Another proposed path, which might be lower, came to nothing in DFT.", "A stretch of its way has no located saddle, and a higher one may lie there.", "Its saddle is very loose, or another motion's.", "This is of H₂'s binding. No bound state of the whole molecule was found.", "The layer is crowded, in that its weakest molecule gains 1.0 eV less than a lone one in r²SCAN+rVV10. Any one molecule's loss can relieve that, so a fast loss may only thin the layer."]}}}, "nitrided HfO₂": {"form": "a layer of C₄H₉S from BuSH, held by S–Hf bonds, in place of some of the face's NH₂ (BuSH + NH₂* → C₄H₉S* + NH₃)", "molecules_in_the_cell": 4, "molecules_per_nm2": 3.8, "height_Å": 5.0, "bonds_to_the_face": {"S–Hf": {"for_each_molecule": 2.0, "mean_Å": 2.69}}, "share_of_the_face_hidden_from_above": 0.94, "widest_opening_from_above_Å": 0.5, "widest_opening_with_one_missing_Å": 3.0, "face's_protons_left_in_the_cell": {"O–H": 4}, "energy_of_adding_the_first_eV": {"r²SCAN+rVV10": -0.26, "rev-vdW-DF2": -0.2, "optB88-vdW": -0.31, "HSE06-D3(BJ)": -0.44, "ωB97M-V": -0.27, "spread": "0.24 eV (92%)"}, "loss_by_heat": {"equation": "C₄H₉S* + H* → BuSH", "reaction_energy_with_the_by_product_in_the_gas_eV": {"r²SCAN+rVV10": 1.84, "rev-vdW-DF2": 1.53, "optB88-vdW": 1.7, "HSE06-D3(BJ)": 2.06, "ωB97M-V": 1.98, "spread": "0.53 eV (29%)"}, "vibrations": "calculated", "log10_rate_per_molecule_per_second": {"r²SCAN+rVV10": [-1.1, 2.7, 5.2], "rev-vdW-DF2": [2.5, 5.3, 6.7], "optB88-vdW": [0.6, 4.1, 6.4], "HSE06-D3(BJ)": [-3.7, 0.7, 3.5], "ωB97M-V": [-2.7, 1.4, 4.0], "spread": [6.2, 4.6, 3.2]}, "notes_on_the_results": {"doubts": ["A path with a saddle 0.20 eV lower was passed over, for its poorer product or its other stages."]}}}}, "precursor_on_a_full_layer": {"Ru(0001)": {"note": "These take the layer as given, though r²SCAN+rVV10 doesn't show it to stay at 150 or 250 or 350 °C.", "not_searched": ["The clean face's reaction Ru(EtCp)₂ → Ru(EtCp)* + EtCp* wasn't searched here."], "whole_molecule": {"held_by": "no bond or hydrogen bond, going by distances", "shortest_distances_Å": {"its H to an inhibitor's H": 2.16}, "height_of_its_Ru_above_the_undisturbed_layer's_highest_heavy_atom_Å": 3.6, "bader_charge_of_the_bound_molecule_e": 0.01, "binding_energy_eV": {"r²SCAN+rVV10": -0.57, "rev-vdW-DF2": -0.49, "optB88-vdW": -0.75, "spread": "0.26 eV (46%)"}, "vibrations": "estimated", "desorption": {"log10_rate_constant_per_second": {"r²SCAN+rVV10": [12.7, "at once", "at once"], "rev-vdW-DF2": ["at once", "at once", "at once"], "optB88-vdW": [10.7, 12.1, 13.1]}}}}, "nitrided HfO₂": {"note": "These take the layer as given, though r²SCAN+rVV10 doesn't show it to stay at 250 or 350 °C.", "cell": "1.06 nm², with 172 atoms in the slab and its layer, 1×1 k-points and a cutoff of 540 eV", "not_searched": ["The layer leaves no site for exchange of its EtCp with the face's N–H.", "The clean face's reaction Ru(EtCp)₂ → Ru(EtCp)* + EtCp* wasn't searched here."], "whole_molecule": {"held_by": "no bond or hydrogen bond, going by distances", "shortest_distances_Å": {"its Ru to an inhibitor's H": 3.08}, "bader_charge_of_the_bound_molecule_e": 0.02, "binding_energy_eV": {"r²SCAN+rVV10": -0.64, "rev-vdW-DF2": -0.53, "optB88-vdW": -0.79, "HSE06-D3(BJ)": -0.62, "ωB97M-V": -0.74, "spread": "0.26 eV (41%)"}, "vibrations": "estimated", "desorption": {"log10_rate_constant_per_second": {"r²SCAN+rVV10": [12.0, "at once", "at once"], "rev-vdW-DF2": ["at once", "at once", "at once"], "optB88-vdW": [10.2, 11.7, 12.8], "HSE06-D3(BJ)": [12.2, "at once", "at once"], "ωB97M-V": [10.7, 12.2, "at once"]}}}}}, "precursor_on_a_layer_with_one_molecule_missing": {"nitrided HfO₂": {"note": "These take the layer as given, though r²SCAN+rVV10 doesn't show it to stay at 250 or 350 °C.", "cell": "1.06 nm², with 161 atoms in the slab and its layer, 1×1 k-points and a cutoff of 540 eV", "not_searched": ["The clean face's reaction Ru(EtCp)₂ → Ru(EtCp)* + EtCp* wasn't searched here."], "whole_molecule": {"held_by": "no bond or hydrogen bond, going by distances", "shortest_distances_Å": {"its H to the face's Hf": 3.06}, "height_of_its_Ru_above_the_undisturbed_layer's_highest_heavy_atom_Å": 1.5, "bader_charge_of_the_bound_molecule_e": -0.01, "binding_energy_eV": {"r²SCAN+rVV10": -0.95, "rev-vdW-DF2": -0.85, "optB88-vdW": -1.22, "HSE06-D3(BJ)": -1.05, "ωB97M-V": -1.13, "spread": "0.37 eV (39%)"}, "vibrations": "estimated", "desorption": {"log10_prefactor_per_second_at_250_C": 18.2, "log10_rate_constant_per_second": {"r²SCAN+rVV10": [8.2, 10.2, 11.5], "rev-vdW-DF2": [9.4, 11.1, 12.2], "optB88-vdW": [5.0, 7.5, 9.2], "HSE06-D3(BJ)": [7.1, 9.2, 10.7], "ωB97M-V": [6.1, 8.4, 10.0], "spread": [4.4, 3.6, 3.0]}}}, "fastest_reaction_by_r²SCAN+rVV10_at_250_C": {"equation": "O–H* + Ru(EtCp)₂ → O–Ru(EtCp)* + EtCpH", "sort": "exchange of its EtCp with the face's O–H", "lengths_at_its_top_Å": {"O–H, parting": 1.21, "H–C, forming": 1.49, "Ru–O, forming": 2.22}, "reaction_energy_with_the_by_product_in_the_gas_eV": {"r²SCAN+rVV10": 1.21, "rev-vdW-DF2": 1.16, "optB88-vdW": 0.87, "HSE06-D3(BJ)": 1.2, "ωB97M-V": 1.25, "spread": "0.38 eV (31%)"}, "desorption_barrier_of_the_by_product_eV": {"r²SCAN+rVV10": 0.7, "rev-vdW-DF2": 0.51, "optB88-vdW": 0.76, "HSE06-D3(BJ)": 0.62, "ωB97M-V": 0.83, "spread": "0.32 eV (46%)"}, "vibrations": "estimated", "log10_prefactor_per_second_at_250_C": 10.9}, "other_reactions": [{"equation": "N–H* + Ru(EtCp)₂ → N–Ru(EtCp)* + EtCpH", "doubts": ["Its way in between the inhibitors wasn't followed all the way from the gas, and may have a higher point.", "Some of these results are doubtful; see the notes after them."], "r²SCAN+rVV10": {"reaction_energy_with_the_by_product_in_the_gas_eV": 2.24}, "notes_on_the_results": {"doubts": ["Its saddle wasn't followed down to the reactants and the products."]}}]}}, "comparison": {"about": "These are calculated steps on ideal slabs, and no forecast of whether or where a film grows, even where the methods agree. A rule that we built on such steps called 22 of 50 published cases of selective deposition rightly (44%), where always saying “no selectivity” gets 25. What follows comes from the same states as the rates above. The precursor's uptake is how often an empty site gains it for at least a second. Where the bound molecule stays that long, every collision is assumed to count, less any that a calculated saddle before that state turns back. Otherwise it's the collisions times the chance of its likeliest reaction that leaves its central atom there. It has a range where a product can fall back or carry that atom off, or where the whole molecule, if it ignored its neighbours, would fill most sites but leaves within a second, as the further step that uses that state up takes a second or no time. Where r²SCAN+rVV10 has a by-product leave within that second, its calculated exit is the further step, and gives no range. By our own criterion the inhibitor stays where a lone molecule takes the layer's form within 100 s at 100 Pa, and then can't return to the gas within a second. A form that loses an H to a metal, or an acidic one to a bare metallic nitride's N or a metal's adsorbed O (whose hop to the metal is assumed), stays instead unless it's over 0.2 eV uphill in free energy, with that H adsorbed or gone as H₂ at 0.1 Pa, and always where we lack the H's energy. The layer is then taken to be complete, unless heat removes one of its molecules, or takes one over the top of a scission on a metal (other than a β hydrogen's), within a second, which may only thin it, and the precursor then has no rate. Nor has it where a form that wouldn't last crosses such a top, or loses one of two fragments other than H, sooner than it returns to the gas. Otherwise, where no form stays the surface is taken to be clean, though a few molecules may still break there, and where only another form does, whose layer wasn't calculated, the precursor has no rate. A layer is full by our own cut-off on what a further molecule gains, and a missing molecule's site is as it was before the inhibitor came. Further bonds, cross-links and reactions of a molecule's leftover ligands are left out, and only a few sorts of loss were searched. A form that has given off a by-product is assumed not to return, though on a hydroxylated oxide it might, by taking a neighbouring OH's proton.", "the_inhibitor's_fate": {"Ru(0001)": {"r²SCAN+rVV10": ["thins or decomposes", "thins or decomposes", "thins or decomposes"], "rev-vdW-DF2": ["thins or decomposes", "thins or decomposes", "thins or decomposes"], "optB88-vdW": ["thins or decomposes", "thins or decomposes", "thins or decomposes"]}, "nitrided HfO₂": {"r²SCAN+rVV10": ["stays", "thins or decomposes", "thins or decomposes"], "rev-vdW-DF2": ["thins or decomposes", "thins or decomposes", "thins or decomposes"], "optB88-vdW": ["thins or decomposes", "thins or decomposes", "thins or decomposes"], "HSE06-D3(BJ)": ["stays", "thins or decomposes", "thins or decomposes"], "ωB97M-V": ["stays", "thins or decomposes", "thins or decomposes"]}}, "log10_of_the_precursor's_uptake_on_Ru(0001)_over_that_on_nitrided HfO₂": {"without the inhibitor": {"r²SCAN+rVV10": [20.6, 17.6, 15.5], "rev-vdW-DF2": [22.8, 19.3, 17.0], "optB88-vdW": [18.0, 15.5, 13.7], "spread": [4.8, 3.8]}}, "at_250_C": {"the inhibitor": "By r²SCAN+rVV10, on Ru(0001) the inhibitor thins or decomposes, and on nitrided HfO₂ it thins or decomposes. On Ru(0001) heat breaks up a better-held molecule of the layer in very roughly 10^-6 s (C₄H₉S* → C₄H₉* + S*, +0.2 eV), though its fragments may rejoin. What that leaves can differ from the calculated gap. On nitrided HfO₂ heat removes a better-held molecule of the layer in very roughly 10^-3 s (C₄H₉S* + H* → BuSH, +1.8 eV). What that leaves can differ from the calculated gap.", "without the inhibitor": "By r²SCAN+rVV10, on Ru(0001) the precursor binds by 3.2 eV and stays, and is assumed to be taken up at every collision, which is an upper limit, as any barrier on its way in is left out. On Ru(0001) its bound state already has a bond far longer than in the gas, and so is partly reacted. On nitrided HfO₂ the precursor is taken up by reacting (O–H* + Ru(EtCp)₂ → O–Ru(EtCp)* + EtCpH), at under 10^-10 s⁻¹. On nitrided HfO₂ part of that reaction's way has no calculated top, so the rate may be too high. Its calculated uptake is at least tenfold faster on Ru(0001) by all 3 methods."}}, "run_times": {"about": "Measured hours of all the calculations that this pair draws on, most of which other records share. A card is a GPU.", "programs": ["dft", "dft", "PET-MAD-S 1.6.0", "dft-python", "simple-dftd3 1.7"], "r²SCAN+rVV10": {"core_hours": 2985.47, "card_hours": 0.26}, "rev-vdW-DF2": {"core_hours": 258.4}, "optB88-vdW": {"core_hours": 303.38}, "HSE06-D3(BJ)": {"core_hours": 344.54}, "ωB97M-V": {"core_hours": 904.53, "card_hours": 0.01}, "searches, and other runs": {"core_hours": 1371.59, "card_hours": 0.41}}}